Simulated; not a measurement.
{"formula": "Ba4Hf3S10", "space_group": "I4/mmm", "property": "electronic permittivity and Born charges", "method": {"name": "HSE06 perturbation theory, with the ions held, on the structure from r²SCAN+rVV10", "program": "dft", "known_error": "In our tests of HSE06 on 19 crystals without moments, the electronic permittivity was typically 2% from the measured one, and at worst 35% too low."}, "notes": ["Those differ slightly, which adds to the error of any difference between the runs, and can by itself fail a check.", "The indices and the reflectance, at normal incidence, hold well below the gap and above the vibrations, and the polarisability is by Clausius and Mossotti's relation. A single permittivity is a mean over directions, and the single index and the reflectance follow from the mean electronic permittivity. The principal indices are listed lowest first, and the birefringence is their spread.", "Tensors have x along a and y in the plane of a and b, and a Born tensor is that of the atom at its site's listed position, with a row for each direction of the field. An element's sites are numbered in the structure's order.", "The structure's stability wasn't tested in HSE06.", "The values leave out spin–orbit coupling."], "caution": "Some of these results are doubtful; see the notes after them.", "structure": {"cell": {"a": 4.962, "c": 35.46}, "sites": [["Ba", "4e", 0, 0, 0.2999], ["Ba", "4e", 0, 0, 0.4322], ["Hf", "2a", 0, 0, 0], ["Hf", "4e", 0, 0, 0.1425], ["S", "4c", 0, 0.5, 0], ["S", "4e", 0, 0, 0.0703], ["S", "4e", 0, 0, 0.2125], ["S", "8g", 0, 0.5, 0.1389]], "relaxed_in": "r²SCAN+rVV10", "starting_structure": "a calculated one from the Materials Project"}, "values": {"electronic_permittivity": 6.52, "refractive_index": 2.55, "principal_refractive_indices": [2.507, 2.578, 2.578], "birefringence": 0.071, "reflectance_below_the_gap": 0.191, "electronic_polarisability_Å3_per_formula_unit": 67.5, "electronic_permittivity_tensor": [[6.64, 0, 0], [0, 6.64, 0], [0, 0, 6.29]], "born_charges_e": [{"site": "Ba1", "mean": 2.82, "tensor": [[2.57, 0, 0], [0, 2.57, 0], [0, 0, 3.32]]}, {"site": "Ba2", "mean": 2.82, "tensor": [[2.95, 0, 0], [0, 2.95, 0], [0, 0, 2.55]]}, {"site": "Hf1", "mean": 6.9, "tensor": [[7.21, 0, 0], [0, 7.21, 0], [0, 0, 6.28]]}, {"site": "Hf2", "mean": 6.74, "tensor": [[7.1, 0, 0], [0, 7.1, 0], [0, 0, 6.03]]}, {"site": "S1", "mean": -3.28, "tensor": [[-2.18, 0, 0], [0, -5.87, 0], [0, 0, -1.78]]}, {"site": "S2", "mean": -3.15, "tensor": [[-2.17, 0, 0], [0, -2.17, 0], [0, 0, -5.12]]}, {"site": "S3", "mean": -2.95, "tensor": [[-2.13, 0, 0], [0, -2.13, 0], [0, 0, -4.61]]}, {"site": "S4", "mean": -3.23, "tensor": [[-2.16, 0, 0], [0, -5.74, 0], [0, 0, -1.77]]}]}, "ground_state": {"method": "r²SCAN+rVV10", "program": "dft", "energy_above_hull_meV_per_atom": 10, "magnetic_order": "none"}, "notes_on_the_results": {"notes": ["The field's k-mesh was a little too coarse. So HSE06's response is corrected by two thirds of the change that r²SCAN shows from that mesh to a converged one, since HSE06's electronic permittivity changed by about that share in our tests. Uncorrected, the mean electronic permittivity is 6.41.", "Where the gap without exact exchange is narrow or closed, as it is here, HSE06's electronic permittivity can be far off.", "The remaining notes are on the crystal's structure and ground state.", "At its size, the gap in r²SCAN+rVV10 is typically 20 to 40% too narrow, by our tests, and can be under half the real one."]}, "run_times": {"this_property": ["HSE06 single point (17 atoms, 25 k-points): 17 s on 16 vCPUs (AMD EPYC).", "HSE06 DFPT permittivity and Born charges with their ground state (17 atoms, 25 k-points): 17 min on 32 vCPUs (AMD EPYC).", "r²SCAN DFPT permittivity and Born charges with their ground state (17 atoms, 25 k-points): 59 s on 16 vCPUs (AMD EPYC).", "r²SCAN DFPT permittivity and Born charges with their ground state (17 atoms, 49 k-points, 200-point k-mesh for the density and further k-points of its own for the field's response): 68 s on 16 vCPUs (AMD EPYC).", "Together these used 9.9 vCPU-hours."]}}